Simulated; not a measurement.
{"title": "H* + H* → H₂(g), at two neighbouring rebonded atoms at a step's foot (Si–H and Si–H) on otherwise Cl-covered Si(001)-2×1 with rebonded SB steps", "sort": "recombinative desorption", "process": "epitaxy on Si from the vapour, or its doping, pretreatment or contamination", "equation": "H* + H* → H₂(g)", "surface": "Cl-covered Si(001)-2×1 with rebonded SB steps: a strip of the top layer, three dimers long, that repeats every eight surface spacings. The steps cross its dimer rows, and the lower terrace's first atoms are bonded to their edges. Each dangling bond bears Cl, except at the reacting site. The site is two neighbouring rebonded atoms at a step's foot (Si and Si), which each bear H. In the equation, * marks a group on the surface.", "series": [{"series": "recombinative desorption, as the face changes (reaction: H* + H* → H₂(g); crystal: Si; cover of the other sites: Cl)", "what_changes": "the face", "here": "(001)-2×1 with rebonded SB steps, at two neighbouring rebonded atoms at a step's foot (Si–H and Si–H)"}, {"series": "recombinative desorption, as the cover of the other sites changes (reaction: H* + H* → H₂(g); crystal: Si; face: (001)-2×1 with rebonded SB steps; at two neighbouring rebonded atoms at a step's foot (Si–H and Si–H))", "what_changes": "the cover of the other sites", "here": "Cl"}, {"series": "recombinative desorption, as the reaction changes (crystal: Si; face: (001)-2×1 with rebonded SB steps; cover of the other sites: Cl; site: two neighbouring rebonded atoms at a step's foot)", "what_changes": "the reaction", "here": "H* + H* → H₂(g), at two neighbouring rebonded atoms at a step's foot (Si–H and Si–H)"}, {"series": "recombinative desorption, as the site's atoms change (reaction: H* + H* → H₂(g); crystal: Si; face: (001)-2×1 with rebonded SB steps; cover of the other sites: Cl; site: two neighbouring rebonded atoms at a step's foot)", "what_changes": "the site's atoms", "here": "at two neighbouring rebonded atoms at a step's foot (Si–H and Si–H)"}], "method": {"slab": "The slab has 7 atomic layers, and was built at the bulk's r²SCAN+rVV10 lattice constants. Its lowest two layers are held, as is the underside's ending of H. The top's reconstruction and cover were chosen, and weren't tested against others. For this record DFT relaxed all but the 128 held atoms of the slab's 296 (Si₂₀₄H₆₆Cl₂₆), in a periodic cell of 15.37 by 30.75 Å at 90° (4.73 nm²) that is 22.5 Å high.", "dft": "Plane-wave PAW DFT in our DFT code, with a cutoff of 510 eV (around which the plane waves fade out), the single k-point (0.25, 0.25), Gaussian smearing of 0.02 eV and a dipole correction. Each gas is one molecule in a box, at the same cutoff. Structures were converged on r²SCAN+rVV10's own forces, to 0.03 eV/Å unless a doubt says otherwise, by our optimiser, in which a learned potential only chooses the next point. Each energy is then a single point with a search for lower electronic states, magnetic ones included. The values in HSE06-D3(BJ), rev-vdW-DF2 and RPBE are such single points on r²SCAN+rVV10's structures, and not those methods' own minima or saddles. RPBE has no dispersion term, so can put a state that dispersion binds, as it does a large adsorbed molecule, far too high.", "search": "Paths were searched with the potential PET-MAD (PET-MAD-S 1.6, learned from r²SCAN without spin), with D3(BJ) added. From 1 choice of reacting atoms it relaxed 95 poses with the bonds half made, tried to climb from 1 of them to saddles, and drove the bonds from 10 other starts, and found 10 paths, repeats included. One of the lowest paths was then tried in DFT. Each saddle has a negative curvature in DFT, and was followed down on both sides. A lower path, or another reaction altogether, may exist.", "zero_point_terms": "They are harmonic, from the vibrations of 9 atoms at and around the reacting bonds, with all the others held. Each is for r²SCAN+rVV10's own states, and needn't suit a method whose value is between others."}, "known_errors": ["This sort of step missed our check against measurements. Against 6 measured barriers to the desorption of H₂ from Si, Ge and diamond, and of HCl and HBr from Ge, with zero-point terms added and the lowest of our mechanisms for each, r²SCAN+rVV10 was off by 0.33 eV on average (15% of their mean size), and too high in 4. On the same structures the error was 0.34 eV (15%) in HSE06-D3(BJ), 0.43 eV (19%) in rev-vdW-DF2, 0.49 eV (21%) in RPBE. Of 8 differences over 0.3 eV between those cases, r²SCAN+rVV10 had the right sign in 8, and was off by 0.63 eV (39%) on average. Most of the references rest on desorption peaks with an assumed prefactor, and are uncertain by about 15%. The largest misses, on diamond, are each for one mechanism. ", "In 94 random steps of this kind, a second search with two to four times the tries found a path more than 0.1 eV lower, or one with no barrier, in 6, where barriers averaged 1.0 eV. Six slower ones hadn't ended, and neither search can find a mechanism that wasn't among its routes.", "On our structures, mostly of non-metals, VASP's single points repeated 133 of r²SCAN+rVV10's barriers to 0.008 eV on average (1% of their mean size), and 159 reaction energies to 0.012 eV (1%). A finer k-mesh moved such values by under 0.01 eV on average (under 1%), and by 0.17 eV at most.", "Energies are electronic ones, extrapolated to no smearing, with no zero-point, thermal or entropy terms and no spin–orbit coupling. They hold for this slab and coverage, and the slab's size wasn't varied for this case."], "reacting_bonds": {"site_and_mechanism": "the two groups join and leave", "bonds_to_form": ["H295–H296"], "bonds_to_break": ["Si23–H295", "Si24–H296"]}, "outcome": "One saddle was found on the path.", "values": [{"quantity": "barrier", "definition": "The energy of the saddle less that of the surface before the step.", "eV": {"r²SCAN+rVV10": 2.35, "HSE06-D3(BJ)": 2.32, "rev-vdW-DF2": 2.11, "RPBE": 2.15}, "agreement": "The slab's 3 methods with dispersion span 0.24 eV, or 10% of r²SCAN+rVV10's value.", "zero_point_term_to_add_eV": {"r²SCAN+rVV10": -0.1}}, {"quantity": "reverse barrier", "definition": "The energy of the saddle less that of the path's end.", "eV": {"r²SCAN+rVV10": 0.05, "HSE06-D3(BJ)": 0.03, "rev-vdW-DF2": -0.09, "RPBE": 0.02}, "agreement": "The slab's 3 methods with dispersion disagree on the sign, and span 0.14 eV.", "zero_point_term_to_add_eV": {"r²SCAN+rVV10": 0.02}}, {"quantity": "largest rise", "definition": "Each method's own largest rise from one state to a later one, between the reactants and the products, among the states that it calculated. In r²SCAN+rVV10 it's from the surface before the step to the saddle.", "eV": {"r²SCAN+rVV10": 2.35, "HSE06-D3(BJ)": 2.37, "rev-vdW-DF2": 2.28, "RPBE": 2.15}, "agreement": "The slab's 3 methods with dispersion span 0.09 eV, or 4% of r²SCAN+rVV10's value.", "zero_point_term_to_add_eV": {"r²SCAN+rVV10": -0.1}}, {"quantity": "reaction energy", "definition": "The energy of the products apart less that of the surface before the step. It's negative where the step releases energy. The surface after is the lowest of 3 relaxed forms.", "eV": {"r²SCAN+rVV10": 2.35, "HSE06-D3(BJ)": 2.37, "rev-vdW-DF2": 2.28, "RPBE": 2.12}, "agreement": "The slab's 3 methods with dispersion agree on the sign, and span 0.09 eV, or 4% of r²SCAN+rVV10's value. RPBE, without dispersion, has the same sign as r²SCAN+rVV10.", "zero_point_term_to_add_eV": {"r²SCAN+rVV10": -0.16}}, {"quantity": "reaction energy before anything leaves", "definition": "The energy of the path's end less that of the surface before the step.", "eV": {"r²SCAN+rVV10": 2.3, "HSE06-D3(BJ)": 2.28, "rev-vdW-DF2": 2.19, "RPBE": 2.13}, "agreement": "The slab's 3 methods with dispersion agree on the sign, and span 0.11 eV, or 5% of r²SCAN+rVV10's value. RPBE, without dispersion, has the same sign as r²SCAN+rVV10.", "zero_point_term_to_add_eV": {"r²SCAN+rVV10": -0.12}}, {"quantity": "desorption energy of what leaves", "definition": "The energy of the products apart less that of the path's end. It includes the surface's relaxation afterwards, and no barrier to it was searched for.", "eV": {"r²SCAN+rVV10": 0.05, "HSE06-D3(BJ)": 0.08, "rev-vdW-DF2": 0.09, "RPBE": -0.01}, "agreement": "The slab's 3 methods with dispersion agree on the sign, and span 0.04 eV.", "zero_point_term_to_add_eV": {"r²SCAN+rVV10": -0.04}}], "rate_constants": {"about": "log₁₀ of rates in s⁻¹ over one saddle at one site, by harmonic transition-state theory. Each takes its method's energies, and r²SCAN+rVV10's quantum vibrations of the atoms that the zero-point terms cover, with those under 50 cm⁻¹ raised to that. The spread is that of the methods with dispersion. It isn't the whole error, since tunnelling, other paths, anharmonic motion and the other atoms' entropy are left out. None is given where a barrier is too low for the theory, or from a molecule that the method binds by under 3kT. They haven't been checked against measurements, and aren't rates of growth or etching.", "tables": [{"of": "From the surface before the step over the saddle.", "rates": [{"celsius": 400, "log10_per_second": {"r²SCAN+rVV10": -3.2, "HSE06-D3(BJ)": -2.9, "rev-vdW-DF2": -1.3, "RPBE": -1.7}, "spread_in_decades": 1.9}, {"celsius": 600, "log10_per_second": {"r²SCAN+rVV10": 0.8, "HSE06-D3(BJ)": 1.1, "rev-vdW-DF2": 2.3, "RPBE": 2.0}, "spread_in_decades": 1.5}, {"celsius": 800, "log10_per_second": {"r²SCAN+rVV10": 3.4, "HSE06-D3(BJ)": 3.5, "rev-vdW-DF2": 4.5, "RPBE": 4.3}, "spread_in_decades": 1.1}, {"celsius": 1000, "log10_per_second": {"r²SCAN+rVV10": 5.1, "HSE06-D3(BJ)": 5.3, "rev-vdW-DF2": 6.1, "RPBE": 5.9}, "spread_in_decades": 1.0}]}]}, "states": {"about": "All of these are r²SCAN+rVV10's, unless a key names another method. An atom's number is its place in the cell, and a bonded neighbour is any atom within about 1.3 times the sum of the covalent radii, which at a saddle can be a mere contact. Energies count from the surface before the step, with any arriving gas far away. An imaginary wavenumber is from DFT's curvature along a direction that the optimiser's model gave, so its size is a lower limit. Stiff vibrations are the harmonic ones above 1300 cm⁻¹, of the atoms around the reacting bonds alone. Bader's charges are left out where their basins were doubtful, and on a slab with covalent bonds between like atoms, where their signs can mislead. Löwdin's are on another scale, and are too positive by the electrons that their orbitals miss, as their mean shows. Atoms' moments are Hirshfeld's. A slab's gap and edges are those of the whole thin slab at its k-points, surface states and underside included, so they aren't the material's own. Those points omit Γ, so they can overstate even the slab's gap, and serve only to compare states. Where a molecule has no bound empty level, its LUMO is a state of its box. The dipole is the whole cell's, and is positive where its positive end is on top.", "in_order": [{"state": "the surface before the step", "is": "a minimum", "energy_eV": 0.0, "lengths_Å": {"H295–H296": 3.79, "Si23–H295": 1.49, "Si24–H296": 1.49}, "stiff_vibrations_per_cm": [2179, 2180], "bonded_neighbours_Å": {"Si23": "H295 1.49, Si55 2.38, Si54 2.39, Si27 2.50", "Si24": "H296 1.49, Si55 2.38, Si56 2.39, Si28 2.50", "H295": "Si23 1.49", "H296": "Si24 1.49"}, "loewdin_charges_e": {"Si23": 0.18, "Si24": 0.18, "H295": -0.03, "H296": -0.03, "mean of all atoms": 0.04}, "gap_eV": {"r²SCAN+rVV10": 1.32, "HSE06-D3(BJ)": 1.77}, "band_edges_from_the_vacuum_eV": {"r²SCAN+rVV10": {"highest_filled": -6.17, "lowest_empty": -4.85}, "HSE06-D3(BJ)": {"highest_filled": -6.48, "lowest_empty": -4.72}}, "dipole_e_Å": -2.04}, {"state": "the path's start", "is": "a minimum", "energy_eV": 0.0, "lengths_Å": {"H295–H296": 3.79, "Si23–H295": 1.49, "Si24–H296": 1.49}}, {"state": "the saddle", "is": "a saddle", "energy_eV": 2.35, "lengths_Å": {"H295–H296": 0.79, "Si23–H295": 2.3, "Si24–H296": 2.31}, "angles_deg": {"Si23–H295–H296": 129, "Si24–H296–H295": 130}, "imaginary_wavenumber_per_cm": 301, "stiff_vibrations_per_cm": [3342], "bonded_neighbours_Å": {"Si23": "Si55 2.37, Si54 2.40, Si27 2.50", "Si24": "Si55 2.37, Si56 2.40, Si28 2.51", "H295": "H296 0.79", "H296": "H295 0.79"}, "loewdin_charges_e": {"Si23": 0.07, "Si24": 0.06, "H295": 0.03, "H296": 0.03, "mean of all atoms": 0.04}, "moments_muB": {"cell": 0.0, "Si24": -0.37, "Si23": 0.36}, "gap_eV": {"r²SCAN+rVV10": 1.21, "HSE06-D3(BJ)": 1.57}, "dipole_e_Å": -2.05}, {"state": "the path's end", "is": "a minimum", "energy_eV": 2.3, "lengths_Å": {"H295–H296": 0.75, "Si23–H295": 3.13, "Si24–H296": 3.13}, "stiff_vibrations_per_cm": [4336], "bonded_neighbours_Å": {"Si23": "Si55 2.37, Si54 2.38, Si27 2.50", "Si24": "Si55 2.37, Si56 2.38, Si28 2.50", "H295": "H296 0.75", "H296": "H295 0.75"}, "loewdin_charges_e": {"Si23": 0.07, "Si24": 0.07, "H295": 0.03, "H296": 0.04, "mean of all atoms": 0.04}, "moments_muB": {"cell": 0.0, "Si23": 0.56, "Si24": -0.56}, "gap_eV": {"r²SCAN+rVV10": 1.16, "HSE06-D3(BJ)": 1.54}, "dipole_e_Å": -2.05}, {"state": "the surface after the step", "is": "a minimum", "bonded_neighbours_Å": {"Si23": "Si55 2.37, Si54 2.38, Si27 2.50", "Si24": "Si55 2.37, Si56 2.38, Si28 2.50"}, "loewdin_charges_e": {"Si23": 0.07, "Si24": 0.07, "mean of all atoms": 0.04}, "moments_muB": {"cell": 0.0, "Si24": -0.59, "Si23": 0.59}, "gap_eV": {"r²SCAN+rVV10": 1.15, "HSE06-D3(BJ)": 1.53}, "band_edges_from_the_vacuum_eV": {"r²SCAN+rVV10": {"highest_filled": -6.01, "lowest_empty": -4.86}, "HSE06-D3(BJ)": {"highest_filled": -6.26, "lowest_empty": -4.73}}, "dipole_e_Å": -2.06}, {"state": "the leaving gas", "is": "a molecule of H₂", "lengths_Å": {"H295–H296": 0.74}, "stiff_vibrations_per_cm": [4432], "bonded_neighbours_Å": {"H295": "H296 0.74", "H296": "H295 0.74"}, "loewdin_charges_e": {"H295": 0.04, "H296": 0.04, "mean of all atoms": 0.04}, "homo_lumo_gap_eV": {"r²SCAN+rVV10": 10.91, "HSE06-D3(BJ)": 11.49}}]}, "structures": {"about": "Positions in Å of the reacting groups and the atoms that hold them, with the vacuum along +z. The slab is periodic in its plane, so two bonded atoms may be printed a cell apart. The minima and saddles are r²SCAN+rVV10's.", "the path's start": "Si23 7.71 10.62 13.75; Si24 11.51 10.62 13.75; Si27 7.74 13.12 13.58; Si28 11.48 13.12 13.58; Si54 5.77 9.88 12.55; Si55 9.61 9.86 12.53; Si56 13.44 9.88 12.55; H295 7.71 10.13 15.15; H296 11.50 10.13 15.15", "the saddle": "Si23 7.74 10.64 13.71; Si24 11.48 10.63 13.72; Si27 7.74 13.14 13.57; Si28 11.48 13.14 13.57; Si54 5.78 9.87 12.56; Si55 9.61 9.83 12.50; Si56 13.44 9.87 12.57; H295 9.20 10.38 15.47; H296 9.99 10.38 15.47", "the path's end": "Si23 7.70 10.64 13.71; Si24 11.52 10.64 13.71; Si27 7.74 13.14 13.57; Si28 11.48 13.14 13.57; Si54 5.77 9.87 12.54; Si55 9.61 9.83 12.56; Si56 13.45 9.87 12.54; H295 9.24 10.28 16.41; H296 9.99 10.28 16.42"}, "run_times": ["relaxations with the learned potential PET-MAD and D3(BJ) (296 atoms): 47 s on 8 vCPUs (Intel Xeon).", "search for the step's paths with the learned potential PET-MAD and D3(BJ) (296 atoms): 1,232 s on 16 vCPUs (Intel Xeon).", "r²SCAN+rVV10 relaxation in our DFT code, with the learned potential PET-MAD choosing the steps, 3 runs (294 to 296 atoms): 217 to 492 s each on 16 vCPUs (AMD EPYC, Intel Xeon).", "a run of our DFT code that needed more memory, 5 runs (294 to 296 atoms): 251 to 599 s each on 16 vCPUs (AMD EPYC, Intel Xeon).", "r²SCAN+rVV10 single point in our DFT code, with a search for lower electronic states, 10 runs (294 to 296 atoms): 231 to 1,242 s each on 32 vCPUs (AMD EPYC, Intel Xeon).", "r²SCAN+rVV10 search for saddles and their ends in our DFT code, with the learned potential PET-MAD choosing the steps (296 atoms): 2,125 s on 32 vCPUs (AMD EPYC).", "r²SCAN+rVV10 relaxation in our DFT code, with the learned potential PET-MAD choosing the steps, 3 runs (294 atoms): 620 to 1,036 s each on 32 vCPUs (AMD EPYC, Intel Xeon).", "r²SCAN+rVV10 relaxation of a molecule in our DFT code, with the learned potential PET-MAD choosing the steps (2 atoms): 43 s on 8 vCPUs (Intel Xeon).", "r²SCAN+rVV10 single point of a molecule in our DFT code, with a search for lower electronic states (2 atoms): 43 s on 8 vCPUs (Intel Xeon).", "rev-vdW-DF2 single point of a molecule in our DFT code, with a search for lower electronic states (2 atoms): 16 s on 8 vCPUs (Intel Xeon).", "RPBE single point of a molecule in our DFT code, with a search for lower electronic states (2 atoms): 9 s on 8 vCPUs (AMD EPYC).", "HSE06-D3(BJ) single point of a molecule in our DFT code, with a search for lower electronic states (2 atoms): 19 s on 8 vCPUs (Intel Xeon).", "rev-vdW-DF2 single point in our DFT code, with a search for lower electronic states (296 atoms): 181 s on 32 vCPUs (Intel Xeon).", "RPBE single point in our DFT code, with a search for lower electronic states (296 atoms): 299 s on 16 vCPUs (AMD EPYC).", "HSE06-D3(BJ) single point in our DFT code, with a search for lower electronic states (296 atoms): 47 s on one H200.", "rev-vdW-DF2 single points on 3 structures in our DFT code, with a search for lower electronic states (296 atoms): 1,859 s on 32 vCPUs (Intel Xeon).", "RPBE single points on 3 structures in our DFT code, with a search for lower electronic states (296 atoms): 961 s on 32 vCPUs (AMD EPYC).", "HSE06-D3(BJ) single points on 3 structures in our DFT code, with a search for lower electronic states (296 atoms): 149 s on one H200.", "r²SCAN+rVV10 force constants by finite differences in our DFT code, 3 runs (294 to 296 atoms): 4,241 to 9,527 s each on 32 vCPUs (AMD EPYC, Intel Xeon).", "r²SCAN+rVV10 force constants by finite differences in our DFT code (2 atoms): 27 s on 8 vCPUs (AMD EPYC).", "r²SCAN+rVV10 force constants by finite differences in our DFT code (296 atoms): 2,779 s on 16 vCPUs (AMD EPYC)."]}